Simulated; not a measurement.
{"formula": "AgSc2PuO8", "space_group": "C2/m", "property": "band gap", "method": {"name": "HSE06, without phonons or spin–orbit coupling", "program": "dft", "known_error": "We have no test on such magnets, and in our tests on four magnetic dioxides of actinides HSE06 missed the measured gap by 0.3 eV on average."}, "notes": ["Whether the gap is direct is judged in the zone of the magnetic cell, which is twice as large as the crystal's primitive cell and folds its bands.", "Spin–orbit coupling, which is left out, splits a partly filled f shell, and may change this gap markedly.", "The remaining notes are on the crystal's structure and ground state.", "A partly filled 5f shell has several states in r²SCAN, and a calculation can end in one that is up to 0.1 eV per atom above the lowest, with another gap and another ranking of the magnetic orders.", "r²SCAN puts the filled 5f levels of plutonium too high and the empty ones too low, so the real gap may be much wider than r²SCAN's, as it was by 1.5 to 2 eV in our tests of three dioxides.", "r²SCAN can choose the wrong magnetic order, or give one to a crystal that really has none."], "caution": "The crystal's structure or ground state is in some doubt; see the notes after the results.", "values": {"band_gap_eV": 2.04, "gap_type": "indirect", "least_direct_gap_eV": 2.21, "band_gap_with_spin_orbit_eV": null}, "structure": {"cell": {"a": 7.04, "b": 6.59, "c": 6.639, "beta": 96.28}, "sites": [["Ag", "2a", 0, 0, 0], ["Sc", "4i", 0.4739, 0, 0.234], ["Pu", "2c", 0, 0, 0.5], ["O", "4g", 0, 0.3049, 0], ["O", "4h", 0, 0.3001, 0.5], ["O", "4i", 0.1824, 0, 0.2508], ["O", "4i", 0.2122, 0, 0.6888]], "relaxed_in": "r²SCAN", "starting_structure": "a calculated one from the Alexandria database"}, "ground_state": {"method": "r²SCAN", "program": "dft", "energy_above_hull_meV_per_atom": 90, "band_gap_eV": 0.91, "band_gap_with_spin_orbit_eV": 0.93, "magnetic_order": "antiferromagnetic"}, "notes_on_the_results": {"notes": ["HSE06 with spin–orbit coupling isn't set up here for magnets. The change that the coupling makes in r²SCAN would leave a gap of 2.05 eV, but what it does to this partly filled shell there needn't hold in HSE06.", "The remaining notes are on the crystal's structure and ground state.", "The ground state's moments on plutonium are the spins alone, without the orbital moments that spin–orbit coupling brings. The real moments on plutonium, and their order, may be quite different, or they may vanish."]}, "run_times": {"this_property": ["HSE06 single point with band energies, 2 runs (24 atoms, 30 k-points, bands at 7 k-points, spin-polarised): 9.6 to 21 min each on 16 vCPUs (Intel Xeon).", "PBEsol+U single point, 2 runs (24 atoms, 12 k-points, spin-polarised): 17 to 21 s each on 4 vCPUs (Intel Xeon).", "PBEsol+U search for the lowest filling of the orbitals (24 atoms, 12 k-points, spin-polarised, light settings): 42 s on 4 vCPUs (Intel Xeon).", "Together these used 8.3 vCPU-hours."]}}